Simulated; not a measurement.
{"material": "amorphous SiO₂/largely crystalline HfO₂ with an oxide layer of 50% Dy and 50% In, at 3.6×10¹⁴ cations/cm²", "family": "thinner and thicker dipole layers between amorphous silica and largely crystalline hafnia", "design": {"dopant": "Dy", "codopant": "In", "share": 50, "cations": 4}, "added_cations_1e14_per_cm2": {"Dy": 1.81, "In": 1.81}, "method": "Learned potentials made this structure. NEP89 quenched the two films, and PET-MAD relaxed them, and then, with every mass set to 25 u, melted the middle of the stack at 5000 K, held it at 3200 K for 4.5 ps, cooled it to 1400 K in 9 ps and then to 100 K, and relaxed it. r²SCAN in our DFT code at 500 eV (PAW, Γ point, dipole correction) then relaxed it for up to 12 steps, towards 0.12 eV/Å. Atoms tagged 0 stayed where the potentials put them, and those tagged 2 moved as one body. The undoped stacks' and crystalline oxides' values were calculated beforehand in our DFT code, with the same PAW files. A threshold shift is the vacuum step of a blank, which is the same stack with a layer of HfO₂, less this stack's. The learned potential is poor for open 4f shells, so it melted Y in place of Dy, and only the DFT relaxation tells the two apart. There Dy is trivalent, with its 4f electrons held in the core, so their levels are left out of the gap. The blank's layer has as many cations as this one. What HSE06 adds to the blank is taken from a blank with eight. No cell was tested for whether bonds still join the silica to the hafnia.", "check_against_measurements": "At this dose the method failed its check. With La, Al and Y, mean shifts from the blank were 0.165 V off, where predicting no shift gives 0.166, though the three came out in the measured order. From the stack with no layer, which wasn't the check's zero, they were 0.05 V off. The measured values were interpolated or scaled from other doses, and the other elements and quantities are unchecked at this one. Measured with Dy alone, in other stacks: about −0.25 V from a 1 nm cap, of which an unknown share reached the interface (Van Elshocht et al., Journal of Vacuum Science and Technology B 27, 209, 2009). No measured shift was compared for In.", "limits": "There is no silicon channel, gate metal or fixed charge, and the layer was put at the interface by hand. The potentials have no explicit long-range electrostatics. PET-MAD's energies favour large dipoles more than r²SCAN's do, so it probably exaggerates differences between layers. The slab's free faces can set its gap. The melt's height is fixed by an assumed volume for each oxide, which the added thickness mostly repeats.", "note": "This is one small glass. Its step scatters from glass to glass by 0.6 to 1.2 V, depending on the layer, so only the mean of many is a prediction. A state's shares are as our DFT code divides it among the atoms, and another division would give other shares.", "caution": "Some of these results are doubtful; see the notes after them.", "zero_of_the_shifts": "The blank only adds HfO₂ to HfO₂, which should shift nothing, yet its vacuum step lies 0.21 ± 0.05 V from that of the stack with no layer, for an unknown cause. So the zero of these shifts is unsure by about that much, and those from the blank were mostly more negative than the measured ones. This layer's mean shift is negative from the blank and positive from the stack with no layer, so the calculation doesn't show which way it moves a threshold.", "threshold_shift_of_all_cells_V": {"mean": -0.118, "standard_error": 0.064, "cells": 128, "mean_from_the_stack_with_no_layer": 0.095}, "r2SCAN": {"vacuum_step_hafnia_less_silica_eV": -1.901, "slab_gap_eV": 3.155, "highest_filled_state_shares": {"O": 0.94, "Si": 0.0, "Hf": 0.04, "In": 0.01, "Dy": 0.0}, "lowest_empty_state_shares": {"O": 0.48, "Si": 0.0, "Hf": 0.16, "In": 0.36, "Dy": 0.0}, "threshold_shift_V": 0.032, "largest_force_left_eV_per_angstrom": 0.092, "dopants": {"Dy": {"effective_coordination_number": 6.09, "oxygen_bond_angstrom": 2.266, "share_of_its_oxygens_on_Si": 0.08, "share_of_its_oxygens_on_Hf": 0.92}, "In": {"effective_coordination_number": 4.03, "oxygen_bond_angstrom": 2.083, "share_of_its_oxygens_on_Si": 0.22, "share_of_its_oxygens_on_Hf": 0.78}}, "Si_O_Si_bridges": 46, "oxygens_on_one_Si": 4, "O_O_bonds": 0}, "structure_from_the_learned_potentials": {"cell_angstrom": [10.5, 10.5, 28.0], "elements": "O O O O Si O O Si Si Si O O Si O O O O Si Si O O O O O Si Si O Si O O O O O Si Si Si O Si Si Si Si O O O O O O Si O O O O O O O O O O Si Si Si O O Si O O Si O O O Si O O O Hf O O Hf O O O Hf O O Hf O Hf Hf O O O O Hf Hf Hf O O O Hf Hf O O O O O O O Hf Hf Hf Hf O O Hf Hf O O O O Hf O O Hf Hf O Hf O Hf O O O Hf O O O O O O Hf O O O O O O In Dy O O O O O Dy In", "tags": "0100101111100111011011101001101010000000011100100110101000010000011011102121121212222122211211122112222222111111122211111211211212121212222212111111111111", "positions_angstrom": [[6.782, 2.084, 7.506], [9.741, 8.226, 10.602], [2.41, 1.189, 8.304], [6.141, 0.869, 5.266], [1.292, 5.638, 12.058], [6.708, 7.78, 6.535], [5.004, 7.396, 12.159], [0.366, 0.79, 11.402], [9.854, 4.861, 9.714], [6.306, 8.356, 12.126], [2.797, 3.01, 12.266], [4.824, 8.987, 5.387], [7.979, 6.825, 6.953], [5.133, 2.01, 11.952], [4.75, 6.067, 9.947], [0.638, 5.148, 10.677], [10.348, 5.186, 8.188], [2.636, 0.326, 9.645], [8.481, 7.442, 9.926], [9.706, 1.882, 7.909], [1.714, 1.152, 10.649], [9.4, 8.515, 13.322], [8.661, 5.871, 10.165], [5.014, 4.557, 7.703], [5.373, 0.655, 11.11], [10.426, 5.354, 6.573], [1.465, 5.712, 6.121], [1.5, 2.912, 13.232], [2.155, 9.318, 9.324], [2.702, 5.34, 8.399], [9.27, 3.406, 10.004], [10.083, 3.88, 6.016], [0.219, 2.077, 12.435], [9.359, 0.531, 8.743], [7.016, 2.098, 5.893], [4.957, 0.007, 5.995], [5.346, 5.989, 5.445], [6.513, 0.741, 8.363], [1.21, 9.049, 8.027], [5.143, 7.518, 6.055], [9.977, 2.309, 6.362], [7.196, 7.965, 10.803], [8.121, 2.903, 15.184], [1.011, 4.499, 13.228], [9.336, 6.486, 6.077], [7.905, 10.429, 8.382], [4.06, 0.178, 10.324], [2.366, 6.455, 7.272], [0.948, 1.643, 6.027], [7.346, 7.621, 16.798], [6.339, 1.137, 9.906], [7.331, 5.355, 7.142], [0.777, 7.11, 12.463], [8.602, 1.874, 5.553], [4.017, 3.566, 9.979], [1.222, 7.476, 7.817], [6.362, 3.542, 5.493], [3.753, 7.246, 6.918], [2.174, 0.802, 6.707], [4.43, 6.042, 11.553], [5.979, 4.816, 6.423], [10.334, 9.829, 8.302], [5.356, 10.391, 7.592], [4.13, 4.898, 9.02], [1.809, 9.721, 6.679], [2.856, 5.909, 11.798], [4.216, 3.302, 11.594], [3.577, 0.885, 5.887], [9.589, 0.772, 10.366], [5.843, 0.457, 15.313], [10.39, 8.398, 12.088], [8.545, 7.534, 8.273], [7.604, 5.673, 20.907], [9.034, 6.262, 15.213], [2.352, 6.792, 21.204], [2.329, 7.523, 19.003], [2.295, 1.844, 19.031], [9.354, 1.54, 21.205], [9.456, 1.774, 19.086], [7.602, 8.199, 20.715], [7.739, 4.898, 17.019], [4.102, 4.208, 22.304], [4.094, 2.952, 20.721], [5.853, 8.165, 22.667], [2.352, 1.543, 21.205], [8.805, 10.086, 15.601], [5.854, 6.791, 21.199], [4.102, 9.458, 22.302], [2.355, 5.358, 22.733], [0.696, 4.678, 16.892], [7.884, 1.258, 12.84], [0.599, 8.198, 20.717], [9.512, 0.623, 17.406], [9.561, 5.763, 17.287], [5.947, 5.932, 16.979], [5.856, 5.357, 22.727], [0.6, 2.949, 20.722], [4.078, 2.069, 16.928], [4.001, 3.085, 18.664], [5.854, 1.541, 21.203], [9.353, 2.913, 22.675], [2.35, 8.165, 22.673], [5.852, 0.105, 22.73], [2.354, 0.107, 22.731], [4.102, 0.426, 20.911], [7.602, 2.949, 20.719], [5.966, 5.434, 15.104], [4.213, 8.342, 18.532], [7.537, 8.364, 18.658], [0.456, 8.478, 18.58], [7.61, 1.073, 14.746], [5.696, 1.822, 19.055], [5.454, 4.369, 18.115], [0.602, 9.454, 22.302], [7.603, 9.453, 22.3], [9.354, 0.104, 22.732], [9.144, 9.566, 18.657], [9.5, 4.355, 18.772], [0.509, 7.286, 17.01], [7.762, 4.744, 14.627], [7.548, 1.284, 17.197], [7.603, 0.424, 20.913], [5.5, 0.629, 17.256], [8.358, 8.167, 14.887], [9.352, 8.162, 22.67], [0.664, 3.235, 18.558], [5.879, 9.912, 11.978], [7.604, 4.207, 22.3], [5.885, 7.042, 19.017], [9.352, 5.356, 22.729], [5.973, 9.581, 18.558], [0.603, 4.206, 22.306], [0.827, 10.025, 17.413], [5.852, 2.916, 22.671], [3.772, 9.883, 17.345], [0.603, 0.422, 20.912], [0.605, 5.671, 20.913], [2.352, 2.916, 22.677], [9.355, 6.79, 21.2], [4.094, 8.201, 20.717], [9.303, 7.051, 18.973], [4.102, 5.675, 20.912], [8.025, 4.517, 12.76], [0.362, 2.044, 16.951], [1.823, 2.096, 14.554], [2.228, 6.003, 17.33], [2.226, 1.006, 16.415], [0.621, 9.853, 12.08], [4.073, 6.898, 17.052], [6.878, 8.182, 13.635], [2.477, 4.429, 18.678], [4.994, 4.625, 12.151], [7.57, 3.179, 18.475], [8.556, 2.837, 11.79]]}, "structure_after_r2SCAN": {"cell_angstrom": [10.5, 10.5, 28.0], "elements": "O O O O Si O O Si Si Si O O Si O O O O Si Si O O O O O Si Si O Si O O O O O Si Si Si O Si Si Si Si O O O O O O Si O O O O O O O O O O Si Si Si O O Si O O Si O O O Si O O O Hf O O Hf O O O Hf O O Hf O Hf Hf O O O O Hf Hf Hf O O O Hf Hf O O O O O O O Hf Hf Hf Hf O O Hf Hf O O O O Hf O O Hf Hf O Hf O Hf O O O Hf O O O O O O Hf O O O O O O In Dy O O O O O Dy In", "tags": "0100101111100111011011101001101010000000011100100110101000010000011011102121121212222122211211122112222222111111122211111211211212121212222212111111111111", "positions_angstrom": [[6.782, 2.084, 7.506], [9.637, 8.34, 10.66], [2.41, 1.189, 8.304], [6.141, 0.869, 5.266], [1.225, 5.836, 12.02], [6.708, 7.78, 6.535], [4.983, 7.456, 12.128], [0.305, 0.937, 11.354], [9.858, 4.948, 9.714], [6.259, 8.439, 12.044], [2.67, 3.122, 12.273], [4.824, 8.987, 5.387], [7.979, 6.825, 6.953], [4.997, 2.054, 11.959], [4.725, 6.073, 9.956], [0.647, 5.361, 10.611], [10.348, 5.186, 8.188], [2.581, 0.36, 9.664], [8.446, 7.503, 9.921], [9.706, 1.882, 7.909], [1.664, 1.276, 10.602], [9.438, 8.848, 13.406], [8.647, 5.937, 10.176], [5.014, 4.557, 7.703], [5.312, 0.729, 11.091], [10.426, 5.354, 6.573], [1.465, 5.712, 6.121], [1.319, 3.108, 13.161], [2.113, 9.343, 9.351], [2.702, 5.34, 8.399], [9.317, 3.492, 10.078], [10.083, 3.88, 6.016], [0.098, 2.232, 12.358], [9.359, 0.531, 8.743], [7.016, 2.098, 5.893], [4.957, 0.007, 5.995], [5.346, 5.989, 5.445], [6.513, 0.741, 8.363], [1.21, 9.049, 8.027], [5.143, 7.518, 6.055], [9.977, 2.309, 6.362], [7.114, 8.036, 10.71], [7.434, 3.351, 14.985], [0.864, 4.688, 13.14], [9.336, 6.486, 6.077], [7.905, 10.429, 8.382], [3.998, 0.205, 10.348], [2.366, 6.455, 7.272], [0.948, 1.643, 6.027], [6.987, 8.008, 16.718], [6.279, 1.186, 9.886], [7.331, 5.355, 7.142], [0.691, 7.28, 12.492], [8.602, 1.874, 5.553], [3.969, 3.586, 9.989], [1.222, 7.476, 7.817], [6.362, 3.542, 5.493], [3.753, 7.246, 6.918], [2.174, 0.802, 6.707], [4.368, 6.11, 11.552], [5.979, 4.816, 6.423], [10.334, 9.829, 8.302], [5.356, 10.391, 7.592], [4.13, 4.898, 9.02], [1.809, 9.721, 6.679], [2.796, 6.084, 11.824], [4.1, 3.355, 11.608], [3.577, 0.885, 5.887], [9.535, 0.81, 10.346], [5.263, 0.898, 15.184], [10.338, 8.588, 12.11], [8.545, 7.534, 8.273], [6.953, 6.334, 20.779], [8.576, 6.572, 15.092], [1.701, 7.453, 21.076], [1.668, 8.104, 18.838], [1.664, 2.48, 18.875], [8.703, 2.201, 21.077], [8.806, 2.39, 18.966], [6.951, 8.86, 20.587], [7.103, 5.351, 16.829], [3.451, 4.869, 22.176], [3.443, 3.612, 20.593], [5.202, 8.825, 22.539], [1.701, 2.204, 21.077], [8.294, 10.587, 15.532], [5.203, 7.451, 21.071], [3.451, 10.118, 22.174], [1.704, 6.019, 22.606], [0.029, 5.33, 16.826], [7.651, 1.556, 12.775], [-0.052, 8.859, 20.59], [8.902, 1.223, 17.303], [8.833, 6.34, 17.208], [5.367, 6.49, 16.785], [5.205, 6.017, 22.599], [-0.05, 3.61, 20.595], [3.524, 2.679, 16.817], [3.407, 3.722, 18.525], [5.203, 2.202, 21.076], [8.702, 3.574, 22.547], [1.699, 8.826, 22.545], [5.202, 0.766, 22.602], [1.703, 0.768, 22.603], [3.451, 1.087, 20.784], [6.951, 3.61, 20.592], [5.374, 5.954, 14.941], [3.596, 8.916, 18.391], [6.928, 8.926, 18.525], [-0.215, 9.065, 18.462], [7.054, 1.483, 14.623], [5.075, 2.42, 18.943], [4.853, 4.993, 17.995], [-0.048, 10.115, 22.174], [6.952, 10.114, 22.172], [8.703, 0.764, 22.604], [8.495, 10.166, 18.546], [8.83, 4.95, 18.678], [-0.283, 7.958, 16.806], [7.188, 5.21, 14.454], [6.933, 1.845, 17.054], [6.952, 1.085, 20.785], [4.903, 1.214, 17.092], [8.252, 8.563, 14.86], [8.701, 8.823, 22.542], [0.029, 3.878, 18.422], [5.848, 9.998, 11.957], [6.954, 4.868, 22.172], [5.262, 7.648, 18.884], [8.701, 6.017, 22.601], [5.378, 10.126, 18.315], [-0.048, 4.866, 22.179], [0.205, 10.632, 17.392], [5.201, 3.577, 22.544], [3.142, 10.485, 17.279], [-0.048, 1.083, 20.784], [-0.046, 6.332, 20.786], [1.701, 3.576, 22.549], [8.704, 7.451, 21.072], [3.443, 8.862, 20.59], [8.68, 7.644, 18.909], [3.451, 6.336, 20.784], [7.745, 4.879, 12.656], [-0.269, 2.663, 16.837], [1.507, 2.397, 14.55], [1.568, 6.655, 17.14], [1.651, 1.561, 16.499], [0.626, 10.004, 12.025], [3.473, 7.489, 16.902], [6.882, 8.3, 13.536], [1.874, 5.054, 18.485], [4.868, 4.679, 12.188], [6.928, 3.729, 18.348], [8.429, 3.158, 11.844]]}, "notes_on_the_results": {"known_limit": "Where our DFT code holds a lanthanide's 4f shell in the core, it uses pslibrary's PAW files with an added f projector. That projector was set by agreement with VASP, so a repeat in VASP isn't wholly independent. "}, "run_times": ["melt and quench of 2 cells with the learned potential PET-MAD, 64 runs (154 atoms): 1,740 to 5,097 s each on 4 vCPUs (AMD EPYC, Intel Xeon).", "r²SCAN relaxation in our DFT code, 128 runs (154 atoms): 79 to 1,364 s each on 16 vCPUs (AMD EPYC, Intel Xeon).", "HSE06 single point in our DFT code, 4 runs (154 atoms): 399 to 471 s each on 16 vCPUs (AMD EPYC)."]}